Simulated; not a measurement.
{"formula": "Cs2LiNpI6", "space_group": "R-3m", "property": "Mössbauer parameters", "of": {"nucleus": "237Np"}, "method": {"name": "r²SCAN", "program": "dft", "known_error": "In our tests its isomer shifts missed 6 measured ones by 6 mm/s on average, of a range of 92."}, "notes": ["The parameters are for atoms at rest. They are calculated with harder PAW data than usual. Velocities are for the γ ray of 59.54 keV. They are calculated without the U, on the structure and in the magnetic order that r²SCAN+U gave. The coupling is eQVzz, for the ground level's tabulated quadrupole moment Q of +3886 mb (Stone, IAEA, INDC(NDS)-0833, 2021).", "The isomer shift is against NpAl₂, from the density at the nucleus by a straight line that is fitted to the measured shifts of 6 sites. So few sites, of which only one is in a metal, make the known error itself unsure. The one of Np(VI) was missed by 16 mm/s when it was left out of the fit. We haven't compared this nucleus's calculated couplings with measured ones.", "Spin–orbit coupling is left out, which can move the gradients at and beside Np and I. In our tests it moved some heavy elements' by next to nothing, and Bi's in Bi₂Se₃ by over half.", "The gradients are those of the magnetic state, whose order, uneven filling of the orbitals or slight distortion can give a site a gradient or an asymmetry that the structure's symmetry forbids.", "The remaining notes are on the crystal's structure and ground state.", "The ground state's moments on neptunium are the spins alone, without the orbital moments that spin–orbit coupling brings. The real moments on neptunium, and their order, may be quite different, or they may vanish.", "r²SCAN+U can choose the wrong magnetic order, or give one to a crystal that really has none."], "caution": "The crystal's structure or ground state is in some doubt; see the notes after the results.", "values": {"sites": {"Np": {"isomer_shift_mm_per_s": 27, "quadrupole_coupling_mm_per_s": null}}}, "structure": {"cell": {"a": 8.533, "c": 43.153}, "sites": [["Cs", "6c", 0, 0, 0.1243], ["Cs", "6c", 0, 0, 0.2927], ["Li", "3a", 0, 0, 0], ["Li", "3b", 0, 0, 0.5], ["Np", "6c", 0, 0, 0.4154], ["I", "18h", 0.1629, 0.8371, 0.0402], ["I", "18h", 0.1672, 0.8328, 0.4592]], "relaxed_in": "r²SCAN+U (U = 1 eV on Np)", "starting_structure": "a calculated one from the Alexandria database"}, "ground_state": {"method": "r²SCAN+U", "program": "dft", "energy_above_hull_meV_per_atom": 7, "magnetic_order": "ferromagnetic", "kind_of_order_is_decided_in_this_method": false}, "notes_on_the_results": {"notes": ["At Np the calculation gives a quadrupole coupling eQVzz of −14.11 mm/s, from Vzz = −7.21 along c and η = 0, with Vzz in 10²¹ V/m².", "No quadrupole coupling is given as a value, since the f shell may be partly filled, and this calculation can't be relied on for which of its orbitals are filled.", "No hyperfine field is given, since at Np it usually comes mostly from the 5f electrons' orbital moment, which needs spin–orbit coupling.", "The remaining notes are on the crystal's structure and ground state.", "The competing phase LiI in space group P6_3mc has its ions in tetrahedra, and isn't the usual form, which is rock salt.", "The magnetic order is undecided, since the lowest states are too close to rank with confidence. The spins lie 7.3 Å or more apart and hardly couple, so they would be paramagnetic at all but the lowest temperatures.", "The electrons with a U may settle in several states, and this is the lowest that a search found in this cell."]}, "run_times": {"this_property": ["r²SCAN single point (20 atoms, 16 k-points, spin-polarised): 2.1 min on 4 vCPUs (Intel Xeon).", "r²SCAN single point (20 atoms, 49 k-points, spin-polarised): 72 s on 16 vCPUs (Intel Xeon).", "r²SCAN single point with electric field gradients (20 atoms, 49 k-points, spin-polarised, 800 eV cutoff): 2.8 min on 16 vCPUs (Intel Xeon).", "Together these used 72 vCPU-minutes."]}}